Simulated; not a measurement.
{"formula": "RbCO2N4", "space_group": "C2/c", "property": "spin–orbit splittings at the band edges", "method": {"name": "r²SCAN with spin–orbit coupling", "program": "dft", "known_error": "In our tests on 11 semiconductors with no atom heavier than tellurium, r²SCAN's split-off energies were typically 5% under the measured ones (in Carrier and Wei, arXiv:cond-mat/0403409), while its gaps are usually too narrow, and its spin splittings have had only one test against measurement (Sakano et al., arXiv:1205.3005)."}, "notes": ["The bands, and so the gap, were made self-consistent with spin–orbit coupling, with no atom moved.", "The crystal has an inversion, which with time reversal keeps every level twofold, so no band's spins are split.", "Coordinates of k are in the reciprocal axes of the conventional cell.", "The remaining notes are on the crystal's structure and ground state.", "The gap in r²SCAN is typically 20 to 30% too narrow, by our tests."], "values": {"r²SCAN_gap_without_the_coupling_eV": 1.61, "r²SCAN_gap_with_the_coupling_eV": 1.61, "valence_top_at": "zone-boundary point k = (0, 1, 0)", "conduction_bottom_at": "Γ", "valence_spin_splitting_meV": 0, "valence_spin_splitting_coefficient_α_eV_Å": 0, "conduction_spin_splitting_meV": 0, "conduction_spin_splitting_coefficient_α_eV_Å": 0}, "structure": {"cell": {"a": 9.128, "b": 11.574, "c": 9.222, "beta": 110.91}, "sites": [["Rb", "4e", 0, 0.043, 0.25], ["Rb", "4e", 0, 0.4545, 0.25], ["C", "8f", 0.0996, 0.233, 0.9559], ["O", "8f", 0.1415, 0.3823, 0.584], ["O", "8f", 0.1974, 0.2565, 0.3076], ["N", "8f", 0.0542, 0.1995, 0.5959], ["N", "8f", 0.1513, 0.3395, 0.9378], ["N", "8f", 0.1652, 0.2786, 0.624], ["N", "8f", 0.1976, 0.1437, 0.0178]], "relaxed_in": "r²SCAN", "starting_structure": "a measured one from the Crystallography Open Database"}, "ground_state": {"method": "r²SCAN", "program": "dft", "energy_above_hull_meV_per_atom": 682, "magnetic_order": "none"}, "notes_on_the_results": {"notes": ["Without the coupling, the valence edge at the zone-boundary point k = (0, 1, 0) has three levels within 155 meV. With it, the second pair of levels there lies 15 meV lower than the first, and the third 155 meV lower. The closest fit to one threefold level has a split-off energy of 4.7 meV. That doesn't count as a value, since unrelated levels can fit so small an energy by chance.", "Without the coupling, the conduction edge isn't a threefold level that lies clear of the other bands, so it gets no split-off energy."]}, "run_times": {"this_property": ["r²SCAN+SOC single point with band energies (32 atoms, 3×3×3 k-mesh, with a search for the band edges over many further k-points): 19 s on 16 vCPUs (AMD EPYC)."]}}